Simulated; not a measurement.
{"formula": "Sr7Al4Sn9", "space_group": "Fmm2", "property": "electric field gradients and quadrupole couplings", "method": {"name": "r²SCAN", "program": "dft", "known_error": "In our tests on 74 crystals, 83 quadrupole couplings of various elements lay typically 10% from the measured ones, and within 25% four times in five, though small ones can be far off."}, "notes": ["The gradients are for atoms at rest. Vzz is the tensor's principal value of largest size. A coupling is the size of eQVzz/h, for the isotope's tabulated quadrupole moment Q (Stone, IAEA, INDC(NDS)-0833, 2021). A site's number counts its element's sites in the structure's order.", "Spin–orbit coupling is left out, which can move the gradients at and beside Sn. In our tests it moved some heavy elements' by next to nothing, and Bi's in Bi₂Se₃ by over half."], "caution": "Some of these results are doubtful; see the notes after them.", "structure": {"cell": {"a": 10.102, "b": 27.242, "c": 9.042}, "sites": [["Sr", "4a", 0, 0, 0], ["Sr", "8b", 0.25, 0.25, 0.1084], ["Sr", "16e", 0.2263, 0.1053, 0.3643], ["Al", "8c", 0, 0.0581, 0.6525], ["Al", "8c", 0, 0.1999, 0.8733], ["Sn", "4a", 0, 0, 0.3948], ["Sn", "8c", 0, 0.1345, 0.0881], ["Sn", "8c", 0, 0.154, 0.6231], ["Sn", "8c", 0, 0.2036, 0.3449], ["Sn", "8d", 0.217, 0, 0.6607]], "relaxed_in": "r²SCAN", "starting_structure": "a guess, made by putting other elements into a known structure and scaling its cell"}, "values": {"sites": {"Sr1": {"Vzz_1e21_V_per_m2": 4.76, "asymmetry": 0.77, "isotope": "87Sr", "quadrupole_coupling_size_MHz": 35.1, "highest_NQR_line_MHz": 5.56}, "Sr2": {"Vzz_1e21_V_per_m2": -1.29, "asymmetry": 0.82, "isotope": "87Sr", "quadrupole_coupling_size_MHz": 9.53, "highest_NQR_line_MHz": 1.5}, "Sr3": {"Vzz_1e21_V_per_m2": 1.52, "asymmetry": 0.77, "isotope": "87Sr", "quadrupole_coupling_size_MHz": 11.2, "highest_NQR_line_MHz": 1.78}, "Al1": {"Vzz_1e21_V_per_m2": 0.85, "asymmetry": 0.07, "Vzz_axis": "at 89° to its shortest bond (to Sn)", "isotope": "27Al", "quadrupole_coupling_size_MHz": 3.01, "highest_NQR_line_MHz": 0.901}, "Al2": {"Vzz_1e21_V_per_m2": 2.15, "asymmetry": 0.31, "Vzz_axis": "along a", "isotope": "27Al", "quadrupole_coupling_size_MHz": 7.62, "highest_NQR_line_MHz": 2.25}, "Sn1": {"Vzz_1e21_V_per_m2": -20.2, "asymmetry": 0.76}, "Sn2": {"Vzz_1e21_V_per_m2": 19.3, "asymmetry": 0.53}, "Sn3": {"Vzz_1e21_V_per_m2": 13.7, "asymmetry": 0.01}, "Sn4": {"Vzz_1e21_V_per_m2": -13.0, "asymmetry": 0.97}, "Sn5": {"Vzz_1e21_V_per_m2": 17.2, "asymmetry": 0.53}}}, "ground_state": {"method": "r²SCAN", "program": "dft", "energy_above_hull_meV_per_atom": 40, "magnetic_order": "none"}, "notes_on_the_results": {"notes": ["By Löwdin's projections, Al1's p orbital along the axis of Vzz holds 0.76 electrons, and the two across it 0.71 each on average; Al2's p orbital along the axis of Vzz holds 0.76 electrons, and the two across it 0.73 each on average. These counts move charge from anions to cations, so they compare only between sites with like neighbours, and to about 0.03 electron. In our tests an imbalance of under 0.2 electron followed the gradient poorly.", "At Sr1, Sr2, Sr3, Sn1, Sn2, Sn3, Sn4 and Sn5, a coarser mesh of k-points may change the gradient by up to a quarter, or by 0.04 × 10²¹ V/m² where it is small.", "Where the asymmetry is near 1, Vzz's sign and axis say little.", "The remaining notes are on the crystal's structure and ground state.", "The crystal's relaxation moved far from the starting structure."]}, "run_times": {"this_property": ["r²SCAN single point with electric field gradients, 2 runs (20 atoms): 27 s (144 k-points) and 59 s (320 k-points) on 16 vCPUs.", "r²SCAN single point (20 atoms, 144 k-points): 59 s on 16 vCPUs (Intel Xeon).", "Together these used 39 vCPU-minutes."]}}